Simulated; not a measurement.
{"formula": "BiNb4Se8", "space_group": "Imm2", "property": "plasma frequency and Fermi velocity", "method": {"name": "r²SCAN", "program": "The DFT code and BoltzTraP2 26.3.1", "known_error": "In our tests on 28 metals, its plasma frequencies missed the measured ones by 13% in the median and were mostly too high, most of all in the magnets Fe and FeSn, at 1.7 and 2.6 times the measured."}, "notes": ["BoltzTraP2 interpolated the bands from 308 irreducible k-points. The sums over the Fermi surface are at 300 K, without spin–orbit coupling. The plasma frequency is Drude's, unscreened. All electrons are taken to have one mean free path λ, which isn't calculated. Correlations that make electrons heavier are left out.", "These are the figures of the magnetic order that is given, and can change much with that order."], "caution": "The crystal's structure or ground state is in some doubt; see the notes after the results.", "values": {"plasma_frequency_eV": 1.49, "rms_fermi_velocity_1e5_m_per_s": 2.29, "resistivity_times_mean_free_path_1e-16_ohm_m2": 67.9, "lowest_plasma_frequency_eV": 0.92, "highest_plasma_frequency_eV": 2.15, "resistivity_times_mean_free_path_along_best_axis_1e-16_ohm_m2": 37.6, "resistivity_times_mean_free_path_along_worst_axis_1e-16_ohm_m2": 154, "spin_polarisation_of_current_percent": 32}, "structure": {"cell": {"a": 7.449, "b": 7.876, "c": 10.645}, "sites": [["Bi", "2a", 0, 0, 0], ["Nb", "4c", 0.1909, 0, 0.4281], ["Nb", "4d", 0, 0.2159, 0.6248], ["Se", "4c", 0.2499, 0, 0.6652], ["Se", "4c", 0.2759, 0, 0.1645], ["Se", "4d", 0, 0.2653, 0.3913], ["Se", "4d", 0, 0.3073, 0.8801]], "relaxed_in": "r²SCAN", "starting_structure": "a calculated one from the Alexandria database"}, "ground_state": {"method": "r²SCAN", "program": "dft", "energy_above_hull_meV_per_atom": 98, "magnetic_order": "ferromagnetic"}, "notes_on_the_results": {"notes": ["The plasma frequency is 2.15 eV along b, 1.09 along c and 0.92 along a, with a root mean square of 1.49.", "The resistivity times λ is 37.6 × 10⁻¹⁶ Ω m² along b, 90.4 along c and 154 along a, with a harmonic mean of 67.9.", "The mean plasma frequency is 1.21 eV for the majority spin and 0.87 eV for the minority spin, which add in squares. In these sums the two spins have 0.07 and 0.32 states per eV and atom, with root-mean-square velocities of 4.44 and 1.47 × 10⁵ m/s. With one relaxation time, the current's spin polarisation is 32%, in favour of the majority spin.", "The remaining notes are on the crystal's structure and ground state.", "The crystal's relaxation began in space group F-43m with 13 atoms in the primitive cell, and didn't keep that symmetry.", "DFT often gives a metal weak moments that the real one lacks, so this one's may not be real."]}, "run_times": {"this_property": ["r²SCAN single point with band energies, 5 runs (13 atoms, 432 k-points, spin-polarised): from 72 s (bands at 54 k-points) to 5.2 min (bands at 320 k-points) on 16 vCPUs (Intel Xeon), summing to 15 min.", "BoltzTraP2, band interpolation and Boltzmann transport, 3 runs (13 atoms, 10 bands): from 4 s (54 irreducible k-points) to 6 s (308 irreducible k-points) on 4 vCPUs (AMD EPYC), summing to 15 s.", "Together these used 4.0 vCPU-hours."]}}